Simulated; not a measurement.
{"formula": "Sr3Au8Sn3", "space_group": "Pnnm", "property": "relaxed structure and formation energy", "method": {"name": "r²SCAN", "program": "dft", "known_error": "On alloys and other crystals with few anions or none in our tests, it missed measured formation enthalpies by 0.05 eV per atom and volumes by 1.5% on average. Its competing phases and elements may have used one too. Put on one zero, their energies agreed within 0.13 meV per atom in nine of ten, but about one magnetic run in fifty ended in another state."}, "notes": ["A learned potential took the relaxation's first steps, and DFT finished it. No distortion of lower symmetry was looked for, except any that an order of spins or orbitals brings, so the crystal may be unstable against one.", "The values with spin–orbit coupling rest on a further run, with no atom moved. All the others leave it out.", "The hull is built from a list of measured and predicted phases of these elements, in the same method. Most of those were relaxed by a learned potential and then loosely by DFT, which in a few left the potential's cell as it was.", "In our tests the cohesive energies of 22 transition metals missed by 0.4 eV per atom on average, and a compound carries its elements' errors in proportion.", "The states at the Fermi level are averaged over about 0.1 eV.", "A label such as Sr1 counts that element's sites, in the structure's order.", "The formation energy is relative to fcc Sr (ferromagnetic in r²SCAN, unlike the real metal; the moments lower that metal by about 8 meV per Sr atom), fcc Au and grey Sn.", "r²SCAN puts grey tin, the reference for Sn, about 0.1 eV per atom too far below white tin, the metal (against the real difference in Mehl et al., arXiv:2010.07168). So a metal's formation energy can be about 0.1 eV too high for each Sn atom, as our fit to measured intermetallics also finds, with a wide scatter. That changes its energy above the hull only where elemental Sn is a competing phase."], "structure": {"cell": {"a": 9.699, "b": 14.358, "c": 4.69}, "sites": [["Sr", "2a", 0, 0, 0], ["Sr", "4g", 0.0054, 0.3038, 0], ["Au", "4g", 0.1961, 0.4972, 0], ["Au", "4g", 0.278, 0.1244, 0], ["Au", "4g", 0.2826, 0.8644, 0], ["Au", "4g", 0.3812, 0.3465, 0], ["Sn", "2d", 0, 0.5, 0.5], ["Sn", "4g", 0.3422, 0.6732, 0]], "relaxed_in": "r²SCAN", "before_relaxation": {"source": "a measured one from the Crystallography Open Database", "space_group": "Pnnm", "cell": {"a": 9.608, "b": 14.171, "c": 4.672}, "sites": [["Sr", "2a", 0, 0, 0], ["Sr", "4g", 0.0047, 0.3037, 0], ["Au", "4g", 0.1972, 0.498, 0], ["Au", "4g", 0.2788, 0.1261, 0], ["Au", "4g", 0.2822, 0.8661, 0], ["Au", "4g", 0.3762, 0.341, 0], ["Sn", "2d", 0, 0.5, 0.5], ["Sn", "4g", 0.3449, 0.6729, 0]]}}, "values": {"formation_energy_eV_per_atom": -0.597, "energy_above_hull_meV_per_atom": 0, "cohesive_energy_eV_per_atom": 3.64, "band_gap_eV": 0.0, "states_at_fermi_level_per_eV_per_atom": 0.3, "unenhanced_sommerfeld_coefficient_mJ_per_K2_per_mol_of_atoms": 0.71, "density_g_per_cm3": 11.16, "volume_Å3_per_atom": 23.32, "magnetic_order": "none", "formation_energy_with_spin_orbit_eV_per_atom": -0.597, "band_gap_with_spin_orbit_eV": 0.0, "states_at_fermi_level_with_spin_orbit_per_eV_per_atom": 0.3, "dimensions_of_bonding": 3, "is_polar": false, "nearest_neighbours_Å": {"Au–Sn": 2.7, "Au–Au": 2.81, "Sr–Au": 3.23}, "neighbours": {"Sr1": "12 Au at 3.23 to 3.77 Å and 4 Sn at 3.74 Å", "Sr2": "11 Au at 3.24 to 3.70 Å and 5 Sn (2 at 3.35, 1 at 3.39 and 2 at 3.67 Å)", "Au1": "5 Au (1 at 2.81, 2 at 2.98 and 2 at 3.03 Å), 3 Sn (1 at 2.90 and 2 at 3.02 Å) and 4 Sr (1 at 3.34, 1 at 3.46 and 2 at 3.77 Å)", "Au2": "3 Sn (2 at 2.71 and 1 at 2.80 Å), 3 Au (2 at 2.98 and 1 at 3.34 Å) and 4 Sr (1 at 3.23, 2 at 3.38 and 1 at 3.69 Å)", "Au3": "2 Sn at 2.81 and 2.87 Å, 4 Au (2 at 2.84 and 2 at 3.03 Å) and 4 Sr (2 at 3.24, 1 at 3.36 and 1 at 3.69 Å)", "Au4": "1 Sn at 2.70 Å, 4 Au (1 at 2.81, 2 at 2.84 and 1 at 3.34 Å) and 5 Sr (2 at 3.41, 2 at 3.42 and 1 at 3.70 Å)", "Sn1": "8 Au (2 at 2.80, 2 at 2.87 and 4 at 3.02 Å) and 4 Sr at 3.67 Å", "Sn2": "5 Au at 2.70 to 2.90 Å and 5 Sr (2 at 3.35, 1 at 3.39 and 2 at 3.74 Å)"}, "lowest_mixture_of_other_formulas": [{"formula": "SrAu2Sn2", "space_group": "P4/nmm", "share_of_atoms": 0.536, "formation_energy_eV_per_atom": -0.585, "structure_is_from": "the Materials Project"}, {"formula": "SrAu5", "space_group": "P6/mmm", "share_of_atoms": 0.286, "formation_energy_eV_per_atom": -0.482, "structure_is_from": "the Materials Project"}, {"formula": "SrAu2", "space_group": "Imma", "share_of_atoms": 0.179, "formation_energy_eV_per_atom": -0.793, "structure_is_from": "the Materials Project"}], "energy_above_that_mixture_meV_per_atom": -5}, "measured": ["Measured at an unlisted temperature: a = 9.608 Å, b = 14.171 Å and c = 4.672 Å (Lin et al., Inorganic Chemistry, 2013; COD 4335107). The relaxed volume is 2.7% larger. In the measured cell, the relaxed fractional coordinates put every atom within 0.10 Å of its measured place.", "Measured: volume 22.72 Å³/atom (273 K, diffraction)."], "notes_on_the_results": {"notes": ["Another structure of this formula, one from the Materials Project in space group C2/m, lies 7 meV per atom above the crystal.", "The relaxed crystal is itself among the listed phases, one from the Materials Project, and the Materials Project or the COD lists a sample in its space group.", "No lower state came from starting with parallel spins."]}, "run_times": {"relaxation_and_ground_state": ["The learned potential PET-MAD, first guess at the structure, which DFT may not use (28 atoms): 14 s on 4 vCPUs (Intel Xeon).", "r²SCAN single point, 5 runs (28 atoms): from 39 s (48 k-points, light settings) to 92 s (16 k-points, spin-polarised) on 4 vCPUs, summing to 5.7 min.", "r²SCAN relaxation (28 atoms, 60 k-points, 6 steps): 10 min on 4 vCPUs (AMD EPYC 7R43).", "r²SCAN single point with band energies (28 atoms, 72 k-points, bands at 102 k-points): 6.7 min on 4 vCPUs (Intel Xeon Platinum 8259CL).", "r²SCAN single point with density of states (28 atoms, 32 k-points, 256-point k-mesh for the density of states): 2.0 min on 4 vCPUs (Intel Xeon Platinum 8488C).", "r²SCAN+SOC single point with density of states (28 atoms, 32 k-points, 256-point k-mesh for the density of states): 7 s on one H100 GPU.", "Together these used 1.7 vCPU-hours and 7 s of an H100."]}}